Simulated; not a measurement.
{"formula": "Pd3S4", "space_group": "Fd-3m", "property": "optical response and colour of a metal", "method": {"name": "r²SCAN", "program": "dft", "known_error": "In our tests on 21 metals, its reflectance near 633 nm missed the measured one by 4 percentage points in the median, but by 19 to 28 in copper, TiN and AuAl₂, and in an earlier test by 38 in VN."}, "notes": ["The spectrum is that of independent particles, without local fields or spin–orbit coupling. The free electrons' damping isn't calculated, but taken as 0.1 eV. The transitions between bands are smeared by 0.1 eV, and their lifetimes, which would smooth peaks and dips, are left out.", "A reflectance is a flat surface's at normal incidence, and the colour is that of its mirror reflection in daylight. They and ε are means over polarisations. The film is free-standing and has that mean ε, and the sunlight is AM1.5G. The sphere is far smaller than the wavelength, and a value for a range is a mean over photon energy. The dip is the lowest clear local minimum from 390 to 750 nm, and its place is only rough.", "The lowest plasmon is taken as the first energy at which ε₁ rises through zero with an ε₂ under 2, or under 5 if that zero is sharp. The strongest peak of energy loss can lie far higher."], "structure": {"origin_choice": 2, "cell": {"a": 10.041}, "sites": [["Pd", "8a", 0.125, 0.125, 0.125], ["Pd", "16d", 0.5, 0.5, 0.5], ["S", "32e", 0.2601, 0.2601, 0.2601]], "relaxed_in": "r²SCAN", "starting_structure": "a calculated one from the Alexandria database"}, "values": {"unscreened_plasma_energy_of_free_electrons_eV": 1.92, "lowest_plasmon_eV": 4.76, "interband_onset_eV": null, "width_of_clear_window_above_plasmon_eV": 0.0, "reflectance_percent": {"450 nm": 40, "550 nm": 61, "633 nm": 62, "650 nm": 62}, "permittivity_at_633_nm": {"ε1": -7.1, "ε2": 23}, "dip_in_reflectance": {"wavelength_nm": 440, "reflectance_percent": 39}, "interband_ε2": {"0.5 eV": 11, "0.75 eV": 24, "1 eV": 47, "1.25 eV": 34, "1.5 eV": 39, "2 eV": 22, "3 eV": 12, "5 eV": 3.7}, "plasmonic_quality_−ε1/ε2_at_633_nm": 0.31, "colour_CIELAB": {"L*": 82, "a*": -4, "b*": 18, "C*": 18}, "sunlight_absorbed_by_an_opaque_piece_percent": 42, "daylight_through_a_10_nm_film_percent": 28, "absorption_of_a_small_sphere_in_water_um2_per_um3": {"400 to 700 nm": 20, "700 to 1350 nm": 3.6}, "mean_interband_ε2_from_800_to_2500_nm": 33}, "ground_state": {"method": "r²SCAN", "program": "dft", "energy_above_hull_meV_per_atom": 89, "magnetic_order": "none"}, "notes_on_the_results": {"notes": ["The mean ε₁ first rises through zero at 0.31 eV, but with an ε₂ of 22 that is too damped to count as a plasmon. The lowest zero that is sharp, or has little loss, is the plasmon at 4.76 eV.", "Up to 8 eV, the mean ε₂ of the transitions between bands has local peaks of 46 at 1.0 eV, 13 at 3.1 eV, 5.7 at 5.4 eV and 5.2 at 7.4 eV. It is already over 1 at 0.3 eV, the lowest energy that is looked at, so no onset is given. It is over 1 at the plasmon, so no clear window, in which it would stay under 1, opens there.", "Between 0.5 and 5 eV, a small sphere of it in water absorbs with its most prominent peak at 4.60 eV, where its cross-section for each volume is 96 μm² per μm³ and ε is −1.2 + 3.7i. The sphere's plasmon needs ε₁ near −3.5 and a small ε₂."]}, "run_times": {"this_property": ["r²SCAN single point with independent-particle optics (14 atoms, 6×6×6 k-mesh, 105 empty bands): 23 min on 4 vCPUs (AMD EPYC)."]}}